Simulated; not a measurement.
{"formula": "TiVTe4", "space_group": "C2/m", "property": "magnetic ground state among collinear orders", "method": {"name": "r²SCAN+rVV10", "program": "dft", "known_error": "On metals of V to Ni other than oxides and halides in our tests, it told rightly whether a magnet has a net moment or is an antiferromagnet in 82 of 96, made strong magnets' net moments 14% too large on average, and gave moments to 13 of 22 that have no magnetic order. Its competing phases and elements may have used any of our builds. Put on one zero, their energies agreed within 0.13 meV per atom in nine of ten, but about one magnetic run in fifty ended in another state."}, "notes": ["The moments are spins alone, and a site's is that within a sphere whose radius is about 0.4 of its atom's shortest bond.", "A label such as Te1 counts that element's sites, in the structure's order.", "The values with spin–orbit coupling rest on a further run, with no atom moved and the spins started along c. All the others leave it out.", "Plain r²SCAN's moments in the antiferromagnetic metals that we tested were about right where the measured ones are large, but 1 to 2 μB too high where those are about 2 μB or less. Plain r²SCAN also gives moments, small or large, to many metals that have no magnetic order."], "caution": "Some of these results are doubtful; see the notes after them.", "structure": {"cell": {"a": 14.683, "b": 3.724, "c": 6.493, "beta": 115.92}, "sites": [["Ti", "2a", 0, 0, 0], ["V", "2d", 0, 0.5, 0.5], ["Te", "4i", 0.1275, 0, 0.4625], ["Te", "4i", 0.371, 0, 0.0393]], "relaxed_in": "r²SCAN+rVV10", "starting_structure": "a calculated one from the Alexandria database"}, "values": {"magnetic_order": "antiferromagnetic", "kind_of_order_is_decided_in_this_method": false, "net_moment_μB_per_formula_unit": 0.0, "site_moments_μB": {"Ti": [0.08, -0.08], "V": [1.68, -1.68], "Te1": [0.09, -0.09], "Te2": [0.04, -0.04]}, "with_spin_orbit": {"sizes_of_spin_moments_μB": {"V": 1.7}}, "without_it_on_the_same_k_points": {"sizes_of_spin_moments_μB": {"V": 1.67}}, "list_of_orders": [{"order": "the ground state's order (spins opposed in none of the V–V pairs at 3.72 Å, none at 6.49 Å and all at 7.59 Å)", "energy_meV_per_magnetic_atom": -0.4}, {"order": "parallel spins", "energy_meV_per_magnetic_atom": 0}, {"order": "spins opposed in none of the V–V pairs at 3.72 Å, none at 6.49 Å and half at 7.59 Å", "energy_meV_per_magnetic_atom": 0.4}, {"order": "spins opposed in none of the V–V pairs at 3.72 Å, half at 6.49 Å and all at 7.59 Å", "energy_meV_per_magnetic_atom": 16.8}, {"order": "spins opposed in all of the V–V pairs at 3.72 Å, none at 6.49 Å and half at 7.59 Å", "energy_meV_per_magnetic_atom": 49}]}, "ground_state": {"method": "r²SCAN+rVV10", "program": "dft", "energy_above_hull_meV_per_atom": 48}, "notes_on_the_results": {"notes": ["By their coarse meshes of k-points, the list's energies can be several meV off.", "The magnetic order is undecided, since the lowest states are too close to rank with confidence. One of them has a net moment of 1.5 μB per formula unit, and the values are for another. Spins are parallel out to 7.48 Å, and opposed in all of the V–V pairs at 7.57 Å and in all at 7.61 Å. The spins form alternating (100) layers, 6.6 Å apart.", "This is the lowest state found from ten collinear starts. The list's distances and energies, per V, are from rougher runs with fewer k-points, on the structure relaxed from parallel spins. With the two compared states relaxed and with the full k-points, this state lies 1.3 meV per V below parallel spins. The list leaves out further states, from +52 up."]}}